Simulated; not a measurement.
{"property": "core-level binding energies and their shifts (XPS)", "surface": "bare Ru(0001)", "species": "H2Se (hydrogen selenide), after a reaction on the surface. It is split into Se (bonded to the surface's Ru) and 2 × H (bonded to the surface's Ru). Within the adsorbate 2 Se–H bonds opened.", "structure_from": "r²SCAN+rVV10 in our DFT code relaxed it, after a search with a learned potential. That search was for the whole adsorbate and met this product on the way, so other products may lie lower, and the barrier to it wasn't calculated. In that functional it lies at -4.48 eV from the clean slab and the free adsorbate.", "series": ["Core levels of the products of the adsorption of the hydrides of Ge, As, Se and Br on bare Ru(0001), changing the element", "Core levels of the products of the adsorption of the hydrides of group 16 on bare Ru(0001), changing the element", "Core levels of the products of the adsorption of H2Se on the close-packed faces of bare metals, changing the metal", "Core levels of the products of the adsorption of H2Se on the metals, nitrides and oxides that meet in selective deposition, changing the surface", "Core levels of the products of the adsorption of H2Se on Ru(0001), changing how the surface is ended"], "slab": "The slab was cut from the bulk crystal, with 4 atomic layers. The lowest 2 are held at the bulk's places. Here its cell has 64 Ru, Se and 2 H in all, on 1.01 nm², which makes 0.99 of the added species per nm².", "definition": "A binding energy is the energy that takes one electron out of that atom's core shell, with the other electrons relaxed and the nuclei held, as in the main line of an X-ray photoelectron spectrum (XPS). It counts from the Fermi level. For a shift from a gas, the clean face's work function is added. A shift is this line less the other, so that a positive one is a higher binding energy. Its initial-state part is the change in the depth of the shell's Kohn–Sham level without a hole, and its final-state part is the rest, which is negative where the hole is better screened. Satellites, multiplets and vibrations are left out.", "method": "Plane-wave PAW DFT in VASP 6.6.1, in r²SCAN, RPBE and PBEsol, all on that one structure, with a cutoff of 450 eV, real-space projectors, Gaussian smearing of 0.15 eV, a shifted 3×3 mesh, and the Coulomb kernel cut off across the vacuum. The PAW files are Ru, Se_GW and H. Each energy is the difference of two self-consistent total energies, with and without the hole (ΔSCF). The hole is spherical and has no spin, and the rest of the core is frozen. The runs have no spin. The electron goes to the Fermi level. Our own classical correction, for a charge and its mirror image with the calculated dipole, takes out the repulsion of the hole's periodic images. Charges are Bader's, from critic2, and count the hole's own. They're only a rough guide to a shift, since a hole makes its atom's basin swell, and the border between two atoms of one element moves easily. So a species' gain of Bader electrons overstates what the hole draws from the slab, most of all where its atom is bonded to the surface. A bond here is a distance within about 0.4 Å of the sum of two covalent radii.", "scale": "The calculation gives only differences, so each functional is made to match one measured line of each element, which no shift depends on: Se 3d5/2 at 53.1 eV from the Fermi level in 2H-NbSe₂ (as given by Merentsov et al., 2023); Ru 3d5/2 at 280 eV from the Fermi level in ruthenium (as given by the X-Ray Data Booklet).", "known_errors": "Our lab check was on faces of metals, clean and with atoms or small molecules. r²SCAN missed 19 measured shifts of the substrate's own top atoms by 0.07 eV on average, or 20% of their mean size (RPBE by 0.06 eV and PBEsol by 0.06 eV), and by 0.1 at most, and had the right sign in 15 of the 15 of 0.2 eV or more. It missed 34 binding energies by 0.20 eV on average, or 0.05% (RPBE by 0.26 eV and PBEsol by 0.27 eV), and by 0.7 at most. In a change of those from one species or surface to another it missed by 0.29 eV, or 23% of the changes' mean size. That met our own marks. It had no case like this one, with such a species on this sort of substrate, so these values' errors may be larger. The scale of Se is set in a metallic crystal, and carries over to other materials less well. On such scales r²SCAN's binding energies of gases were off from measurements by -0.1 to +0.1 eV for Sn, -1.2 to -0.3 eV for Ti, -1.1 to -0.3 eV for Cr, +0.3 to +0.4 eV for Fe and +0.2 to +0.9 eV for Co (at most 0.3%), and no other element was tested. A distance between such a line and another element's has that error too, and shifts between like compounds should be surer. On the molecules by which we chose the PAW files, r²SCAN's shifts differed on average from those of all-electron PySCF, whose whole core relaxes, by 0.03 eV for Se (2%; 2 molecules; 0.03 eV in the final-state part alone) and 0.34 eV for Ru (5%; 3 molecules; 0.07 eV in the final-state part alone). In tests on Al, Cu or Ru, a line moved by 0.02 eV on average and 0.07 at most with the holes twice as far apart, at the same coverage (6 holes, in PBEsol); by 0.01 eV on average and 0.02 at most with a finer k-mesh (6 holes, in PBEsol); by 0.04 eV on average and 0.14 at most with a cutoff of 600 eV and exact projectors (6 holes, in r²SCAN). At the top of a tall species the holes' distance moved one by 0.11 eV. No thicker slab of a metal was tested. No shift of a surface species from a free molecule was checked against measurements, and such a one also has the error of the face's vacuum level. The lines are for this coverage, and include the field of the species in the other cells. In three PBEsol tests outside metals, a quarter of the coverage moved a line by 0.14 to 0.37 eV, or 14 to 27% of the species' change to the vacuum level. A line also depends on its structure: bonds 0.02 Å shorter moved one molecule's Hf 4f by 0.22 eV.", "substrate": {"about": "Its own lines are of a hole in a supercell of 96 atoms of the bulk crystal, at the slab's calculated lattice. The scales' crystals have lattices of their own, so even a pure metal's line can differ a little from the one that sets its scale.", "binding_energy_eV": {"Ru 3d5/2": {"r²SCAN": 279.99, "RPBE": 280.0, "PBEsol": 279.99}}, "clean_face's_work_function_eV": {"r²SCAN": 5.05, "RPBE": 4.87, "PBEsol": 5.17}, "work_function_with_the_species_in_r²SCAN_eV": 5.02}, "lines": [{"line": "Se 3d5/2", "atom": "Se1", "which_is": "Se, bonded to 3 Ru of the surface", "atoms_like_it_with_itself": 1, "bond_lengths_ang": {"surface Ru": [2.43, 2.45, 2.45]}, "height_over_the_clean_face's_outermost_heavy_atom_ang": 1.9, "binding_energy_eV": {"r²SCAN": 53.86, "RPBE": 53.82, "PBEsol": 53.81}, "shifts": [{"from": "free H2Se's Se bonded to 2 H", "eV": {"r²SCAN": -3.56, "RPBE": -3.58, "PBEsol": -3.23}, "initial-state_part_in_r²SCAN_eV": 0.77, "final-state_part_in_r²SCAN_eV": -4.33}], "in_r²SCAN": {"bader_charge_without_and_with_the_hole_e": [-0.28, -0.29], "species'_gain_of_bader_electrons_with_the_hole": 1.01, "correction_for_the_hole's_images_already_included_eV": 0.0}}, {"line": "Ru 3d5/2", "atom": "Ru2", "which_is": "surface Ru bonded to H and 9 Ru, and to Se of the species", "atoms_like_it_with_itself": 2, "bond_lengths_ang": {"H": [1.83], "Ru": "2.62 to 2.77", "species Se": [2.45]}, "height_over_the_clean_face's_outermost_heavy_atom_ang": 0.1, "binding_energy_eV": {"r²SCAN": 279.76, "RPBE": 279.77, "PBEsol": 279.77}, "shifts": [{"from": "the substrate's own line", "eV": {"r²SCAN": -0.23, "RPBE": -0.23, "PBEsol": -0.23}, "initial-state_part_in_r²SCAN_eV": -0.2, "final-state_part_in_r²SCAN_eV": -0.03}], "in_r²SCAN": {"bader_charge_without_and_with_the_hole_e": [0.09, -0.22], "correction_for_the_hole's_images_already_included_eV": 0.0}}, {"line": "Ru 3d5/2", "atom": "Ru3", "which_is": "surface Ru bonded to H and 9 Ru", "atoms_like_it_with_itself": 4, "bond_lengths_ang": {"H": [1.91], "Ru": "2.58 to 2.72"}, "height_over_the_clean_face's_outermost_heavy_atom_ang": 0.0, "binding_energy_eV": {"r²SCAN": 279.69, "RPBE": 279.69, "PBEsol": 279.7}, "shifts": [{"from": "the substrate's own line", "eV": {"r²SCAN": -0.3, "RPBE": -0.3, "PBEsol": -0.29}, "initial-state_part_in_r²SCAN_eV": -0.23, "final-state_part_in_r²SCAN_eV": -0.07}], "in_r²SCAN": {"bader_charge_without_and_with_the_hole_e": [0.02, -0.26], "correction_for_the_hole's_images_already_included_eV": 0.0}}, {"line": "Ru 3d5/2", "atom": "Ru4", "which_is": "surface Ru bonded to 9 Ru, and to Se of the species", "atoms_like_it_with_itself": 1, "bond_lengths_ang": {"Ru": "2.58 to 2.78", "species Se": [2.43]}, "height_over_the_clean_face's_outermost_heavy_atom_ang": 0.0, "binding_energy_eV": {"r²SCAN": 279.72, "RPBE": 279.72, "PBEsol": 279.73}, "shifts": [{"from": "the substrate's own line", "eV": {"r²SCAN": -0.28, "RPBE": -0.28, "PBEsol": -0.27}, "initial-state_part_in_r²SCAN_eV": -0.23, "final-state_part_in_r²SCAN_eV": -0.05}], "in_r²SCAN": {"bader_charge_without_and_with_the_hole_e": [0.01, -0.28], "correction_for_the_hole's_images_already_included_eV": 0.0}}], "agreement_of_the_functionals": {"shifts_whose_sign_they_agree_on": 4, "shifts_whose_sign_they_disagree_on": 0, "their_mean_span": "0.10 eV, or 9% of the shifts' mean size"}, "clean_face's_top_atoms'_binding_energies_in_r²SCAN_eV": ["Ru bonded to 9 Ru, 0.0 Å deep: 279.65", "Ru bonded to 12 Ru, 2.0 Å deep: 280.16"], "structure": {"about": "In Å, with z along the outward normal. The atoms with lines are numbered, and the rest of the species and the slab's nearest atoms follow.", "cell_ang": [[10.788, 0.0, 0.0], [-5.394, 9.343, 0.0], [0.0, 0.0, 19.0]], "atoms": ["Se1 0.00 0.00 0.00", "Ru2 1.44 -0.75 -1.84", "Ru3 2.78 -3.10 -1.90", "Ru4 -1.33 -0.77 -1.88", "H 2.76 -1.52 -0.82", "Ru 0.07 1.63 -1.84", "Ru 4.11 -2.30 -3.96", "Ru -2.63 0.03 -3.96", "Ru 2.77 -4.64 -3.98", "Ru 1.42 -2.30 -3.95", "Ru -1.28 -2.30 -3.97", "Ru 2.77 0.03 -3.96", "Ru 4.10 -5.39 -1.90", "Ru -2.63 -3.07 -1.92", "Ru -3.98 -0.74 -1.92", "Ru 0.07 0.04 -3.99", "Ru 1.42 -5.41 -1.92", "Ru 5.47 -3.07 -1.92", "Ru 4.13 -0.74 -1.90", "Ru 0.06 -3.12 -1.92", "Ru -2.67 1.61 -1.92", "Ru 2.81 1.62 -1.92", "H 0.06 3.16 -0.82"]}, "run_times": ["the ground state of a slab in VASP, in PBEsol and then RPBE and then r²SCAN (67 atoms): 1,234 s on 16 vCPUs (AMD EPYC).", "a core hole of a slab in VASP, in PBEsol and then RPBE and then r²SCAN, 4 runs (67 atoms): 901 to 1,394 s each on 16 vCPUs (AMD EPYC)."]}